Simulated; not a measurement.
{"series": "β-Hydride elimination from tBu in Ge(tBu)Z3, in the gas", "what_changes": "the ligand Z, which stays", "about": "These values are gathered from the members' own records, and the series may have further members that aren't given here. A pair of members is compared in the methods that have both. The methods disagree on it if two put it in opposite orders, each by more than any stated margin, and it's otherwise too close to tell if one is within that margin. Signs are counted likewise. A percentage is null where the mean size is within the margin. Agreement between methods doesn't show that they're right.", "quantities": [{"quantity": "the reaction's enthalpy at 298 K, in kJ/mol", "methods_and_checks": ["Single points, in Gaussian bases, on PBE0-D3(BJ) structures, with shared vibrational and spin–orbit terms. CCSD(T) is in a triple-zeta basis, with MP2's correction to quadruple zeta. A member may never have been made. The check that follows covers only the members that are marked as within it. On 16 measured enthalpies of reductive elimination (of H2, CH4, SiH4 or a halogen, mostly from groups 13 and 14), ωB97M-V is off by a mean of 11 kJ/mol (3.7%), and passes the marks that were set beforehand."], "members": [{"member": "GeH3(tBu) (Z = H)", "ωB97M-V": 89.3, "PBE0-D3(BJ)": 96.9, "r²SCAN-D4": 88.2, "ωB97M(2)": 92.4, "CCSD(T)": 91.1}, {"member": "GeMe3(tBu) (Z = Me)", "ωB97M-V": 96.7, "PBE0-D3(BJ)": 102.2, "r²SCAN-D4": 93.4, "ωB97M(2)": 98.9, "CCSD(T)": 98.6}, {"member": "Ge(tBu)4 (Z = tBu, tert-butyl)", "ωB97M-V": 59.2, "PBE0-D3(BJ)": 61.6, "r²SCAN-D4": 50.6, "ωB97M(2)": 60.1}, {"member": "Ge(tBu)Cl3 (Z = Cl)", "ωB97M-V": 130.4, "PBE0-D3(BJ)": 138.2, "r²SCAN-D4": 130.6, "ωB97M(2)": 133.8, "CCSD(T)": 132.0}], "agreement": {"margin": 4.0, "all methods": {"on_each_member's_sign": {"agree": 4, "disagree": 0}, "on_each_pair's_order": {"agree": 6, "disagree": 0}}, "PBE0-D3(BJ) against ωB97M-V": {"on_each_member's_sign": {"agree": 4, "disagree": 0}, "on_each_pair's_order": {"agree": 6, "disagree": 0}, "mean_difference": 5.82, "mean_absolute_difference_as_percent_of_the_mean_size": 6.2, "mean_absolute_difference_in_changes_between_members_as_percent_of_their_mean_size": 8.3}, "r²SCAN-D4 against ωB97M-V": {"on_each_member's_sign": {"agree": 4, "disagree": 0}, "on_each_pair's_order": {"agree": 6, "disagree": 0}, "mean_difference": -3.2, "mean_absolute_difference_as_percent_of_the_mean_size": 3.5, "mean_absolute_difference_in_changes_between_members_as_percent_of_their_mean_size": 12.9}, "ωB97M(2) against ωB97M-V": {"on_each_member's_sign": {"agree": 4, "disagree": 0}, "on_each_pair's_order": {"agree": 6, "disagree": 0}, "mean_difference": 2.4, "mean_absolute_difference_as_percent_of_the_mean_size": 2.6, "mean_absolute_difference_in_changes_between_members_as_percent_of_their_mean_size": 3.8}, "CCSD(T) against ωB97M-V": {"on_each_member's_sign": {"agree": 3, "disagree": 0}, "on_each_pair's_order": {"agree": 3, "disagree": 0}, "mean_difference": 1.77, "mean_absolute_difference_as_percent_of_the_mean_size": 1.7, "mean_absolute_difference_in_changes_between_members_as_percent_of_their_mean_size": 0.7}}}, {"quantity": "the saddle point's enthalpy over the separate reactants at 298 K, in kJ/mol", "methods_and_checks": ["Single points, in Gaussian bases, on PBE0-D3(BJ) structures, with shared vibrational and spin–orbit terms. CCSD(T) is in a triple-zeta basis, with MP2's correction to quadruple zeta. A member may never have been made. The check that follows covers only the members that are marked as within it. A check on 9 measured activation energies (of β-hydride elimination from alkyls of B, Al and Ga, and of the decay of SiH4, Si2H6 and GeH4) missed its marks, as only 5 gave a saddle in PBE0. With ωB97M-V added for such saddles, 9 of the same cases give one, and ωB97M-V is off by a mean of 10 kJ/mol (6.3%), and most on Si2H6, whose saddle lies under its products. Its changes between like molecules are 83% off, and too few are clear for a verdict."], "members": [{"member": "GeH3(tBu) (Z = H)", "PBE0-D3(BJ)": 381.0, "r²SCAN-D4": 375.5, "ωB97M(2)": 405.9, "CCSD(T)": 402.6}, {"member": "GeMe3(tBu) (Z = Me)", "ωB97M-V": 400.3, "PBE0-D3(BJ)": 385.3, "r²SCAN-D4": 375.5, "ωB97M(2)": 406.7, "CCSD(T)": 403.7}, {"member": "Ge(tBu)4 (Z = tBu, tert-butyl)", "ωB97M-V": 393.8, "PBE0-D3(BJ)": 374.1, "r²SCAN-D4": 365.2, "ωB97M(2)": 399.4}, {"member": "Ge(tBu)Cl3 (Z = Cl)", "ωB97M-V": 361.4, "PBE0-D3(BJ)": 349.7, "r²SCAN-D4": 341.8, "ωB97M(2)": 367.8, "CCSD(T)": 366.3}]}]}